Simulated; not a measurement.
{"formula": "C9H15NO7", "space_group": "P2_1", "property": "Bader charges", "method": {"name": "r²SCAN+rVV10, with Bader's analysis of the density", "program": "our DFT code", "known_error": "In our tests on over 100 crystals, our DFT code's and VASP's mean charges of an element differed by 0.01 e in the median, and by about 0.3 e at most, in perchlorates, where our DFT code's match a calculation with all the electrons."}, "notes": ["Sites are numbered by element in the order of the structure's list, and are given only where an element's atoms differ by 0.05 e or more.", "A Bader charge is not an oxidation state: in a salt it's usually smaller, and in an alloy it also counts how the atoms share the space.", "Our own script averages the atoms' charges, and gives any maximum of the density on a bond between two like atoms of a non-metal or metalloid to those atoms.", "The remaining notes are on the crystal's structure and ground state.", "In a crystal of molecules, the gap in r²SCAN+rVV10 was typically 35 to 45% narrower than by G₀W₀ in our tests."], "values": {"mean_charges_e": {"C": 0.27, "H": 0.34, "O": -0.91, "N": -1.15}, "charges_of_unlike_sites_e": {"C1": 0.02, "C2": 0.31, "C3": -0.05, "C4": -0.03, "C5": 1.76, "C6": -0.02, "C7": -0.05, "C8": 0.53, "C9": -0.03, "H1": 0.04, "H2": 0.05, "H3": 0.64, "H4": 0.09, "H5": 0.05, "H6": 0.53, "H7": 0.06, "H8": 0.61, "H9": 0.05, "H10": 0.63, "H11": 0.51, "H12": 0.48, "H13": 0.07, "H14": 0.63, "H15": 0.65, "O1": -1.28, "O2": -0.69, "O3": -0.63, "O4": -0.63, "O5": -1.28, "O6": -0.64, "O7": -1.24}, "mean_basin_volumes_Å3": {"C": 9.4, "H": 4.2, "O": 15.4, "N": 11.6}}, "structure": {"cell": {"a": 8.514, "b": 5.897, "c": 10.701, "beta": 94.97}, "sites": [["C", "2a", 0.0604, 0, 0.2885], ["C", "2a", 0.1419, 0.0541, 0.169], ["C", "2a", 0.1666, 0.2361, 0.4722], ["C", "2a", 0.1661, 0.0304, 0.4073], ["C", "2a", 0.2206, 0.287, 0.1782], ["C", "2a", 0.266, 0.2705, 0.5801], ["C", "2a", 0.2687, 0.8596, 0.454], ["C", "2a", 0.3666, 0.0977, 0.6258], ["C", "2a", 0.369, 0.8915, 0.5622], ["H", "2a", 0.0411, 0.6129, 0.71], ["H", "2a", 0.0144, 0.8271, 0.2799], ["H", "2a", 0.0532, 0.9232, 0.8336], ["H", "2a", 0.0554, 0.0495, 0.0875], ["H", "2a", 0.0866, 0.3703, 0.4381], ["H", "2a", 0.2185, 0.7168, 0.1562], ["H", "2a", 0.2668, 0.4297, 0.6307], ["H", "2a", 0.2694, 0.6429, 0.8753], ["H", "2a", 0.2694, 0.6968, 0.4064], ["H", "2a", 0.3074, 0.1555, 0.8557], ["H", "2a", 0.3055, 0.8975, 0.0621], ["H", "2a", 0.3598, 0.8967, 0.2126], ["H", "2a", 0.4478, 0.7572, 0.5979], ["H", "2a", 0.4768, 0.2251, 0.0674], ["H", "2a", 0.4754, 0.5049, 0.2399], ["O", "2a", 0.1319, 0.4582, 0.1765], ["O", "2a", 0.1703, 0.9006, 0.8441], ["O", "2a", 0.219, 0.1134, 0.904], ["O", "2a", 0.3479, 0.5272, 0.9028], ["O", "2a", 0.3683, 0.2916, 0.1922], ["O", "2a", 0.4492, 0.6621, 0.9891], ["O", "2a", 0.4573, 0.1385, 0.7343], ["N", "2a", 0.2633, 0.8812, 0.1488]], "relaxed_in": "r²SCAN+rVV10", "starting_structure": "a measured one from the Crystallography Open Database"}, "ground_state": {"method": "r²SCAN+rVV10", "program": "our DFT code", "energy_above_hull_meV_per_atom": 324, "magnetic_order": "none"}, "run_times": {"this_property": ["Our DFT code, r²SCAN+rVV10 single point with Bader charges (64 atoms, 80 k-points): 37 s on 16 vCPUs (AMD EPYC)."]}}